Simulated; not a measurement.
{"formula": "La4SbP2O", "space_group": "Cmcm", "property": "electric field gradients and quadrupole couplings", "method": {"name": "r²SCAN+rVV10", "program": "dft", "known_error": "In our tests on 74 crystals, 83 quadrupole couplings of various elements lay typically 10% from the measured ones, and within 25% four times in five, though small ones can be far off."}, "notes": ["The gradients are for atoms at rest. Vzz is the tensor's principal value of largest size. A coupling is the size of eQVzz/h, for the isotope's tabulated quadrupole moment Q (Stone, IAEA, INDC(NDS)-0833, 2021). A site's number counts its element's sites in the structure's order.", "Spin–orbit coupling is left out, which can move the gradients at and beside Sb. In our tests it moved some heavy elements' by next to nothing, and Bi's in Bi₂Se₃ by over half."], "caution": "Some of these results are doubtful; see the notes after them.", "structure": {"cell": {"a": 4.281, "b": 14.099, "c": 14.713}, "sites": [["La", "4a", 0, 0, 0], ["La", "4c", 0, 0.4247, 0.25], ["La", "8f", 0, 0.2639, 0.6223], ["Sb", "4c", 0, 0.1053, 0.25], ["P", "8f", 0, 0.366, 0.0561], ["O", "4c", 0, 0.8377, 0.25]], "relaxed_in": "r²SCAN+rVV10", "starting_structure": "a calculated one from the Alexandria database"}, "values": {"sites": {"La1": {"Vzz_1e21_V_per_m2": 24.8, "asymmetry": 0.05, "isotope": "139La", "quadrupole_coupling_size_MHz": 123, "highest_NQR_line_MHz": 26.4}, "La2": {"Vzz_1e21_V_per_m2": -11.1, "asymmetry": 0.61, "isotope": "139La", "quadrupole_coupling_size_MHz": 55.2, "highest_NQR_line_MHz": 11.4}, "La3": {"Vzz_1e21_V_per_m2": -13.4, "asymmetry": 0.1, "isotope": "139La", "quadrupole_coupling_size_MHz": 66.5, "highest_NQR_line_MHz": 14.2}, "Sb": {"Vzz_1e21_V_per_m2": 13.7, "asymmetry": 0.24, "Vzz_axis": "along c", "isotope": "121Sb", "quadrupole_coupling_size_MHz": 179, "highest_NQR_line_MHz": 53.2}, "P": {"Vzz_1e21_V_per_m2": 0.61, "asymmetry": 0.19}, "O": {"Vzz_1e21_V_per_m2": 0.95, "asymmetry": 0.23, "isotope": "17O", "quadrupole_coupling_size_MHz": 0.589, "highest_NQR_line_MHz": 0.175}}}, "ground_state": {"method": "r²SCAN+rVV10", "program": "dft", "energy_above_hull_meV_per_atom": 24, "magnetic_order": "none"}, "notes_on_the_results": {"notes": ["By Löwdin's projections, Sb's p orbital along the axis of Vzz holds 1.32 electrons, and the two across it 1.35 each on average. These counts move charge from anions to cations, so they compare only between sites with like neighbours, and to about 0.03 electron. In our tests an imbalance of under 0.2 electron followed the gradient poorly.", "At La1, La2, La3, P and O, a coarser mesh of k-points may change the gradient by up to a quarter, or by 0.04 × 10²¹ V/m² where it is small."]}, "run_times": {"this_property": ["r²SCAN+rVV10 single point with electric field gradients, 2 runs (16 atoms): 19 s (192 k-points) and 31 s (450 k-points) on 16 vCPUs (AMD EPYC).", "r²SCAN+rVV10 single point (16 atoms, 192 k-points): 32 s on 16 vCPUs (AMD EPYC).", "Together these used 22 vCPU-minutes."]}}